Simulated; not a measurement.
{"property": "how strain changes a point defect's energies", "host": "C11b MoSi2", "formula": "MoSi2", "defect": "Mo on a site of Si", "symbol": "Mo_Si", "method": "Plane-wave PAW DFT, in a supercell of 108 sites with 6×6×4 k-points, Methfessel–Paxton smearing of 0.2 eV and the defect's own symmetry, at 0 K and without vibrations, dispersion or spin–orbit coupling. It started on that site and was rattled and relaxed, and no other site was searched. PBEsol relaxed the atoms to 0.005 eV/Å without strain, and to 0.01 at each strain of the series. r²SCAN and RPBE each moved the atoms again, without strain. Each method has its own lattice and elastic constants, and its cutoff's middle is 390 eV in PBEsol, 450 eV in r²SCAN and 390 eV in RPBE. Each relaxed cell was searched for lower electronic states of that symmetry. A strained one starts from the unstrained structure and magnetic order, so another form may come lower under strain. Dipoles come from the stress less the perfect supercell's, averaged over the defect's own symmetry.", "known_error": "On about 4×4×4 k-points the main method (PBEsol, or RPBE in Fe, Co and Ni) missed 63 measured volumes of solutes and vacancies in elemental metals by just over 25% of their mean size on average, with every clear sign right, which narrowly fails a mark that was set beforehand. It was worst in iron and for both vacancies that were checked, whose contractions came out about twice the measured ones. No compound was checked. The series' departures from straight lines depend on the k-mesh, and are unsure.", "definitions": "Strain and stress are positive in tension. The conventional cell's a lies along x and its b in the plane of x and y, and tensors are listed as xx, yy, zz, yz, xz and xy. The elastic dipole is minus the formation energy's slope in the strain, with the atoms' chemical potentials fixed. The relaxation volume is that energy's slope in the pressure, where 1 Å³ is 6.24 meV/GPa. It's the crystal's change of volume at a fixed number of sites. An atom's listed neighbours are only its nearest, and may leave out bonds that are over about a tenth longer. Under biaxial strain the crystal is a film on the named plane with a free face, and under uniaxial stress a bar along the named direction with free sides, both by linear elasticity.", "notes": ["In this host the slopes under biaxial strain or uniaxial stress may depend on the k-mesh. In three of eight repeats on a finer k-mesh in non-cubic metals, a single defect's slope under biaxial strain or uniaxial stress moved by 12 to 17%, while its volume held."], "host_crystal": {"space_group": "I4/mmm", "a_b_c_Å": {"PBEsol": [3.19, 3.19, 7.82], "r²SCAN": [3.202, 3.202, 7.818], "RPBE": [3.231, 3.231, 7.904]}, "volume_per_atom_Å3": {"PBEsol": 13.27, "r²SCAN": 13.36, "RPBE": 13.75}, "bulk_modulus_GPa": {"PBEsol": 219, "r²SCAN": 218, "RPBE": 198}, "elastic_constants_in_PBEsol_GPa": {"C11": 416, "C12": 121, "C13": 95, "C33": 523, "C44": 206, "C66": 201}}, "structure_in_PBEsol": {"point_group_within_0.04_Å": "m", "in_words": "One Mo has 4 Mo at 2.50 to 2.64 Å and 5 Si at 2.54 to 2.80 Å, and lies 0.24 Å from a site of Si, which in the perfect crystal has 10 neighbours at a mean 2.61 Å.", "nearest_atoms_Å": ["Mo 0.00 0.00 0.00", "Mo -1.47 1.47 1.38", "Si -1.50 1.50 -1.38", "Mo 0.17 -0.17 -2.60", "Si 0.18 -0.18 2.63", "Mo 1.79 1.42 1.33", "Mo -1.42 -1.79 1.33", "Si -1.42 -1.82 -1.33", "Si 1.82 1.42 -1.33", "Si 1.75 -1.75 -1.30"]}, "change_in_the_cell's_moment_μB": {"PBEsol": 0.0, "r²SCAN": 1.1, "RPBE": 0.0}, "Bader_charges_and_volumes_in_PBEsol": "Mo +0.31 e and 14.0 Å³; the perfect host's Mo +0.04 e and 14.7 Å³; the perfect host's Si -0.02 e and 12.6 Å³", "elastic_dipole_eV": {"PBEsol": [7.7, 7.7, 11.3, 0.8, -0.8, -0.8], "r²SCAN": [9.1, 9.1, 10.9, 0.0, 0.0, 0.0], "RPBE": [7.8, 7.8, 11.0, 0.7, -0.7, -0.8]}, "relaxation_volume_Å3": {"PBEsol": 6.4, "r²SCAN": 7.1, "RPBE": 7.1}, "slopes_of_the_formation_energy": {"meV_per_%_of_biaxial_strain": {"(0 0 1)": {"PBEsol": -113, "r²SCAN": -144, "RPBE": -119}}, "meV_per_%_of_strain_under_uniaxial_stress": {"[1 0 0]": {"PBEsol": -42, "r²SCAN": -55, "RPBE": -45}}}, "agreement_of_the_methods": "Each of the defect's volumes and slopes has 3 methods. Of the 3 that aren't close to zero, they agree on every sign, and their range is a median 21% of the largest size.", "series_in_PBEsol": {"hydrostatic_pressure": {"volume_change_%": [-1.5, 0.0, 1.5], "pressure_GPa": [3.39, 0.0, -3.16], "defect": {"change_in_formation_energy_meV": [134, 0, -129], "mean_distance_from_Mo_to_its_4_nearest_Mo_Å": [2.587, 2.598, 2.608]}}, "biaxial_strain_on_(0 0 1)": {"strain_%": [-2.0, -1.0, 0.0, 1.0, 2.0], "stress_GPa": [-10.84, -5.22, 0.0, 4.82, 9.27], "volume_change_per_unit_strain": 1.64, "defect": {"change_in_formation_energy_meV": [178, 102, 0, -122, -263], "mean_distance_from_Mo_to_its_4_nearest_Mo_Å": [2.595, 2.595, 2.598, 2.602, 2.61]}}, "uniaxial_stress_along_[1 0 0]": {"strain_%": [-1.0, 0.0, 1.0], "stress_GPa": [-3.78, 0.0, 3.65], "volume_change_per_unit_strain": 0.61, "defect": {"change_in_formation_energy_meV": [20, 0, -67], "mean_distance_from_Mo_to_its_4_nearest_Mo_Å": [2.61, 2.598, 2.614]}}}, "run_times": ["PBEsol relaxation, in the DFT code (108 atoms): 22 s on 32 vCPUs (AMD EPYC).", "PBEsol relaxation and search for lower states of the perfect supercell, in the DFT code (108 atoms): 67 s on 32 vCPUs (AMD EPYC).", "PBEsol relaxation and search for lower states, in the DFT code (108 atoms): 282 s on 32 vCPUs (AMD EPYC).", "PBEsol relaxations and searches for lower states under strain of the perfect supercell, in the DFT code, 3 runs (108 atoms): 133 to 243 s each on 32 vCPUs (AMD EPYC).", "PBEsol relaxations and searches for lower states under strain, in the DFT code, 3 runs (108 atoms): 561 to 1,909 s each on 32 vCPUs (AMD EPYC, Intel Xeon).", "PBEsol relaxations and searches for lower states under strain, in the DFT code, in which at least one calculation stopped for want of memory (108 atoms): 680 s on 32 vCPUs (AMD EPYC).", "r²SCAN relaxation and search for lower states of the perfect supercell, in the DFT code (108 atoms): 162 s on 32 vCPUs (AMD EPYC).", "r²SCAN relaxation and search for lower states, in the DFT code (108 atoms): 1,084 s on 32 vCPUs (AMD EPYC).", "RPBE relaxation and search for lower states of the perfect supercell, in the DFT code (108 atoms): 75 s on 32 vCPUs (AMD EPYC).", "RPBE relaxation and search for lower states, in the DFT code (108 atoms): 373 s on 32 vCPUs (AMD EPYC)."]}